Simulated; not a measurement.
{"formula": "Mg3Zr", "space_group": "P4/mmm", "property": "orbital make-up of the electronic states", "method": {"name": "r²SCAN, with Löwdin's projections of the states", "program": "our DFT code", "known_error": "In our tests on 61 crystals, our DFT code and VASP agreed within 0.05 eV on a centre and 1 point on a share nine times in ten, but another choice of orbitals often changes a share by 10 to 60% of itself, and typically moves a centre by 0.1 eV, or by 0.3 for an early metal's d and 0.7 for a metal's p."}, "notes": ["Our DFT code projects the states on free atoms' orbitals, made orthogonal by Löwdin's method, and our own script averages over energy, so counts and shares are approximate.", "A shell's centre is the mean energy of the middle 80% of its filled states, over all its element's atoms, and its marks are the means around their 10% and 90% points. Its count includes its share of the bonds, so a formally empty shell has one too.", "Energies are from the Fermi level, and states are counted down to −17 eV. A shell may have gaps between its marks, so its centre is a mean and needn't be a level. Weight in a distant band can pull a mark far out, and the centre too.", "Densities of states are of both spins, and are converged to about 5%, except beside narrow peaks and in dips. Those at the Fermi level are averaged over about 0.1 eV, so beside a steep edge they take in its tail.", "The rest of the states lies in shells that aren't named, such as most elements' outer s, or in no orbital, as between the atoms. Most metals' empty p shells aren't projected on, so their neighbours' counts and shares take in part of that weight."], "caution": "The crystal's structure or ground state is in some doubt; see the notes after the results.", "structure": {"cell": {"a": 3.186, "c": 8.76}, "sites": [["Mg", "1a", 0, 0, 0], ["Mg", "2h", 0.5, 0.5, 0.2469], ["Zr", "1b", 0, 0, 0.5]], "relaxed_in": "r²SCAN", "starting_structure": "a calculated one from the Alexandria database"}, "values": {"filled_shells": {"Zr 4d": {"electrons_per_atom": 3.5, "centre_eV": -1.19, "lower_mark_eV": -2.7, "upper_mark_eV": -0.3}}, "states_at_the_fermi_level_per_eV_per_atom": 0.52, "mean_states_per_eV_per_atom_in_ranges_from_the_fermi_level": {"−1.5 to 0 eV": 0.69, "−0.3 to 0 eV": 0.56, "0 to 0.3 eV": 0.45, "0 to 1.5 eV": 0.54}, "shares_at_the_fermi_level_percent": {"Zr 4d": 66, "the rest": 34}, "states_at_the_fermi_level_per_eV_per_atom_of_its_element": {"Zr 4d": 1.37}}, "ground_state": {"method": "r²SCAN", "program": "our DFT code", "energy_above_hull_meV_per_atom": 13, "magnetic_order": "antiferromagnetic", "kind_of_order_is_decided_in_this_method": false}, "notes_on_the_results": {"notes": ["Within 1.5 eV of the Fermi level the density of states, per eV and atom and averaged over about 0.1 eV, is highest (0.99) at −0.95 eV. It stays above half of that from −1.33 to +0.03 eV. Within 1.5 eV of the Fermi level it is lowest (0.39) at +0.45 eV.", "The remaining notes are on the crystal's structure and ground state.", "The magnetic order is undecided, since the lowest states are too close to rank with confidence. DFT often gives a metal weak moments that the real one lacks, so this one's may not be real.", "In its magnetic order, a distortion shifts atoms by up to 0.02 Å, which is averaged out in the structure that is given."]}, "run_times": {"this_property": ["Our DFT code, r²SCAN single point with density of states, 2 runs (16 atoms, 128 k-points, 960-point k-mesh for the density of states, spin-polarised): 46 to 74 s each on 16 vCPUs (AMD EPYC)."]}}